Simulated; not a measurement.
{"formula": "BaGd2CuO5", "space_group": "Pnma", "property": "formation and cohesive energy", "units": {"formation energy": "eV per atom", "cohesive energy": "eV per atom"}, "notes": ["These energies are for 0 K, without zero-point motion, and without spin–orbit coupling unless their method names it.", "The starting structure is a calculated one from the Materials Project, with 36 atoms in the primitive cell.", "The ground states with a U are in r²SCAN+U (U = 3 eV on Cu).", "Each ground state has the lowest of a few collinear magnetic orders, which needn't be the real crystal's.", "A method without structure_from relaxed the crystal itself. Its time sums all of its runs on this crystal, with any search of magnetic orders. A method with structure_from starts from that ground state, whose runs its time leaves out, and so does one with relaxed_again_from, which then relaxes the crystal by its own method. Runs on elements and free atoms, which many crystals share, are mostly left out too. Machines differ, so like runs' times can differ severalfold. K-points are counted before symmetry."], "calculated": {"the local density approximation": [{"method": "LDA", "program": "dft", "notes": ["Its PAW files were made for PBE, and in tests two programs' LDA formation energies typically differed by 0.01 eV per atom, and by 0.02 in oxides."], "values": {"formation energy": -2.985}, "magnetic_order": "antiferromagnetic", "vCPU_hours": 16, "longest_run": "LDA single point with band energies (36 atoms, 96 k-points, bands at 88 k-points, spin-polarised): 1.9 min on 16 vCPUs (AMD EPYC)", "notes_on_the_results": {"notes": ["Its formation energy is from bcc Ba (space group Im-3m), hcp Gd (space group P6_3/mmc, antiferromagnetic in LDA, unlike the real metal), fcc Cu (space group Fm-3m) and O₂ molecules."]}}], "GGAs": [{"method": "BLYP", "program": "dft", "values": {"formation energy": -2.745}, "magnetic_order": "antiferromagnetic", "vCPU_hours": 8.7, "longest_run": "BLYP single point (36 atoms, 16 k-points, spin-polarised): 2.6 min on 4 vCPUs (Intel Xeon)", "notes_on_the_results": {"notes": ["Its formation energy is from bcc Ba (space group Im-3m), hcp Gd (space group P6_3/mmc, antiferromagnetic in BLYP, unlike the real metal), fcc Cu (space group Fm-3m) and O₂ molecules."]}}, {"method": "PBE", "program": "dft", "values": {"formation energy": -2.63}, "magnetic_order": "antiferromagnetic", "vCPU_hours": 9.7, "longest_run": "PBE single point (36 atoms, 16 k-points, spin-polarised): 2.6 min on 4 vCPUs (Intel Xeon)", "notes_on_the_results": {"notes": ["Its formation energy is from bcc Ba (space group Im-3m), hcp Gd (space group P6_3/mmc, antiferromagnetic in PBE, unlike the real metal), fcc Cu (space group Fm-3m) and O₂ molecules."]}}, {"method": "PBEsol", "program": "dft", "values": {"formation energy": -2.73}, "magnetic_order": "antiferromagnetic", "vCPU_hours": 18, "longest_run": "PBEsol single point with band energies (72 atoms, 108 k-points, bands at 47 k-points, spin-polarised): 3.9 min on 16 vCPUs (AMD EPYC)", "notes_on_the_results": {"notes": ["Its formation energy is from bcc Ba (space group Im-3m), hcp Gd (space group P6_3/mmc, antiferromagnetic in PBEsol, unlike the real metal), fcc Cu (space group Fm-3m) and O₂ molecules."]}}, {"method": "revPBE", "program": "dft", "values": {"formation energy": -2.477}, "magnetic_order": "antiferromagnetic", "vCPU_hours": 9.8, "longest_run": "revPBE single point (36 atoms, 24 k-points, spin-polarised, light settings): 2.6 min on 4 vCPUs (Intel Xeon)"}, {"method": "RPBE", "program": "dft", "values": {"formation energy": -2.46}, "magnetic_order": "antiferromagnetic", "vCPU_hours": 9.0, "longest_run": "RPBE single point (36 atoms, 24 k-points, spin-polarised, light settings): 2.4 min on 4 vCPUs (Intel Xeon)"}], "GGAs with dispersion forces": [{"method": "PBE+D3", "program": "dft", "values": {"formation energy": -2.715}, "magnetic_order": "antiferromagnetic", "vCPU_hours": 12, "longest_run": "PBE+D3 single point with band energies (36 atoms, 105 k-points, bands at 43 k-points, spin-polarised): 5.9 min on 16 vCPUs (Intel Xeon)", "notes_on_the_results": {"notes": ["Its formation energy is from bcc Ba (space group Im-3m), hcp Gd (space group P6_3/mmc, antiferromagnetic in PBE+D3, unlike the real metal), fcc Cu (space group Fm-3m) and O₂ molecules."]}}, {"method": "revPBE+D3", "program": "dft", "values": {"formation energy": -2.636}, "magnetic_order": "antiferromagnetic", "vCPU_hours": 12, "longest_run": "revPBE+D3 single point (72 atoms, 48 k-points, spin-polarised): 4.2 min on 16 vCPUs (Intel Xeon)", "notes_on_the_results": {"notes": ["Its formation energy is from bcc Ba (space group Im-3m), hcp Gd (space group P6_3/mmc, antiferromagnetic in revPBE+D3, unlike the real metal), fcc Cu (space group Fm-3m) and O₂ molecules."]}}], "meta-GGAs": [{"method": "r²SCAN", "program": "dft", "values": {"formation energy": -2.91, "cohesive energy": 6.04}, "magnetic_order": "antiferromagnetic", "vCPU_hours": 15, "longest_run": "r²SCAN single point (36 atoms, 96 k-points, spin-polarised): 2.4 min on 16 vCPUs (Intel Xeon)"}, {"method": "r²SCAN+D3", "program": "dft", "values": {"formation energy": -2.956}, "magnetic_order": "antiferromagnetic", "vCPU_hours": 12, "longest_run": "r²SCAN+D3 single point (36 atoms, 80 k-points, spin-polarised): 4.3 min on 16 vCPUs (Intel Xeon)"}, {"method": "r²SCAN+D4", "program": "dft", "values": {"formation energy": -2.957}, "magnetic_order": "antiferromagnetic", "vCPU_hours": 14, "longest_run": "r²SCAN+D4 single point (36 atoms, 16 k-points, spin-polarised): 3.1 min on 4 vCPUs (Intel Xeon)"}, {"method": "r²SCAN+rVV10", "program": "dft", "values": {"formation energy": -2.98, "cohesive energy": 6.22}, "magnetic_order": "antiferromagnetic", "vCPU_hours": 12, "longest_run": "r²SCAN+rVV10 single point (36 atoms, 80 k-points, spin-polarised): 3.7 min on 16 vCPUs (Intel Xeon)"}], "functionals with a Hubbard U": [{"method": "r²SCAN+U", "program": "dft", "is_fitted_to_such_measurements": true, "notes": ["The reference energies of O₂, F₂, Cl₂ and each metal with a U, and most values of U, were fitted to measured formation enthalpies, which may have included this crystal's."], "values": {"formation energy": -2.989}, "magnetic_order": "antiferromagnetic", "vCPU_hours": 9.6, "longest_run": "r²SCAN+U single point with band energies (36 atoms, 105 k-points, bands at 67 k-points, spin-polarised): 3.3 min on 16 vCPUs (AMD EPYC)"}], "hybrid functionals": [{"method": "B3LYP", "program": "dft", "values": {"formation energy": -2.894}, "magnetic_order": "antiferromagnetic", "vCPU_hours": 36, "longest_run": "B3LYP single point (36 atoms, 18 k-points, spin-polarised): 11 min on 32 vCPUs (AMD EPYC)"}, {"method": "HSE06", "program": "dft", "values": {"formation energy": -2.742}, "magnetic_order": "antiferromagnetic", "vCPU_hours": 37, "longest_run": "r²SCAN single point with band energies (36 atoms, 105 k-points, bands at 86 k-points, spin-polarised): 11 min on 16 vCPUs (AMD EPYC)"}, {"method": "HSE06+D3", "program": "dft", "values": {"formation energy": -2.859}, "magnetic_order": "antiferromagnetic", "vCPU_hours": 31, "longest_run": "HSE06+D3 single point (36 atoms, 18 k-points, spin-polarised): 10 min on 32 vCPUs (Intel Xeon)"}, {"method": "HSEsol", "program": "dft", "values": {"formation energy": -2.842}, "magnetic_order": "antiferromagnetic", "vCPU_hours": 104, "longest_run": "HSEsol relaxation (36 atoms, 18 k-points, spin-polarised, 7 steps): 48 min on 32 vCPUs (Intel Xeon)"}, {"method": "PBE0", "program": "dft", "values": {"formation energy": -2.765}, "magnetic_order": "antiferromagnetic", "vCPU_hours": 39, "longest_run": "PBE0 single point (36 atoms, 18 k-points, spin-polarised): 13 min on 32 vCPUs (Intel Xeon)"}, {"method": "r²SCAN0", "program": "dft", "values": {"formation energy": -2.96}, "magnetic_order": "antiferromagnetic", "vCPU_hours": 39, "longest_run": "r²SCAN0 single point (36 atoms, 18 k-points, spin-polarised): 14 min on 32 vCPUs (AMD EPYC)", "notes_on_the_results": {"notes": ["Its formation energy is from bcc Ba (space group Im-3m), hcp Gd (space group P6_3/mmc, antiferromagnetic in the lowest state that our search found in r²SCAN0, unlike the real metal), fcc Cu (space group Fm-3m) and O₂ molecules."]}}, {"method": "r²SCANh", "program": "dft", "values": {"formation energy": -2.927}, "magnetic_order": "antiferromagnetic", "vCPU_hours": 33, "longest_run": "r²SCANh single point (36 atoms, 18 k-points, spin-polarised): 8.0 min on 32 vCPUs (AMD EPYC)"}]}}